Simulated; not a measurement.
{"material": "amorphous Si₇₀B₁₉Zr₁₁ oxynitride with 12% N", "family": "silicate glasses and oxynitrides", "design": {"base": "Si", "second": "Zr", "second_percent": 11, "third": "B", "third_percent": 19, "fourth": null, "fourth_percent": 0, "nitrogen": 12}, "nominal_atomic_percent": {"B": 6.79, "N": 7.71, "O": 56.54, "Si": 25.03, "Zr": 3.93}, "method": "One cell of this glass, which learned potentials quenched from the melt and DFT then relaxed. One cell's values scatter about the glass's. Springs kept the hot anions from pairing. So fast a quench leaves more disorder than a real glass has, and the composition may really crystallise or unmix. VASP then calculated the cells in r²SCAN+rVV10 at one k-point, without spin. A cell counts as relaxed if no force is over 0.15 eV/Å. A learned potential proposes how the ions follow a strain or a field, and directions in which it slides are pinned. That can leave one cell's modulus a fifth too high. The moduli are Voigt's averages, an upper bound. Neighbours are counted within 1.32 times the cation's usual distance to its three nearest anions, and their means are over the cations. The mean bond length averages each kind of bond's median. The formation energy is from the elements' crystals and molecules, whose runs had their own cutoff and k-meshes, with no correction. The electrons' responses are plain r²SCAN's. The spectrum is of independent electrons on a finer mesh, with the empty bands raised by HSE06's shift. Tauc's line is fitted where α is 30,000 to 200,000 per cm, and no gap is given where it ends well below the cells' lowest transitions. The index is at 633 nm, from ε∞ in a finite field, with that spectrum's dispersion.", "check_against_measurements": {"summary": "Against measurements on dense films and bulk glasses of oxides and oxynitrides, this method's mean error, and its root-mean-square error in a change, were: density 1% low and 5% (45 cases); Young's modulus 18% low and 21% (29 cases); index 1% high and 3% (34 cases); dielectric constant κ 3% low and 37% (76 cases); Tauc gap 13% low and 23% (31 cases, and 1 with no value). Over amorphous materials of all sorts, they were 1% high and 2% for 50 bond lengths, and 1% high and 13% for 53 coordination numbers. No formation energy or thermal conductivity was compared.", "properties": {"density": {"bar": "met", "least_change_taken_as_resolved": "12%"}, "Young's modulus": {"bar": "missed, with an error in a change of 21% (23% among films), against a bar of 11% and 64% for predicting no change", "least_change_taken_as_resolved": "26%"}, "refractive index": {"bar": "missed, with an error in a change of 4.1% among films, against a bar of 3.5% and 19% for predicting no change", "least_change_taken_as_resolved": "7%"}, "dielectric constant κ": {"bar": "missed, with an error in a change of 37% (45% among films), against a bar of 15% and 90% for predicting no change", "least_change_taken_as_resolved": "45%"}, "Tauc gap": {"bar": "missed, with an error in a change of 23%, against a bar of 9% and 39% for predicting no change", "least_change_taken_as_resolved": "26%"}, "mean bond length": {"bar": "missed, with an error in a change of 2.7% among films, against a bar of 2% and 22% for predicting no change", "least_change_taken_as_resolved": "4%"}, "mean coordination number": {"bar": "missed, with an error in a change of 13% (15% among films), against a bar of 10% and 69% for predicting no change", "least_change_taken_as_resolved": "17%"}}}, "caution": "Some of these results are doubtful; see the notes after them.", "atoms_in_the_cell": {"B": 8, "N": 8, "O": 56, "Si": 25, "Zr": 3}, "density_g_per_cm3": 2.373, "youngs_modulus_gpa": 59.346, "mean_coordination": 3.806, "mean_bond_length_angstrom": 1.636, "formation_energy_ev_per_atom": -2.641, "bulk_modulus_gpa": 40.486, "shear_modulus_gpa": 23.631, "failures": [], "structure_from_the_learned_potential": {"cubic_cell_side_angstrom": 11.321, "positions_angstrom": {"B": [[8.332, 10.9, 6.35], [0.539, 7.09, 9.58], [7.719, 7.705, 1.698], [9.728, 6.685, 1.285], [3.344, 3.673, 6.429], [3.901, 7.793, 4.576], [0.709, 4.011, 5.305], [5.307, 4.927, 3.845]], "N": [[3.267, 2.981, 7.718], [1.203, 4.806, 4.389], [0.722, 1.104, 9.96], [5.269, 0.126, 4.259], [1.31, 3.872, 9.174], [10.637, 7.853, 1.386], [0.526, 9.487, 6.269], [2.007, 0.7, 6.995]], "O": [[6.015, 6.342, 10.303], [1.907, 9.04, 1.349], [8.389, 8.037, 2.87], [9.981, 5.491, 1.85], [5.991, 3.927, 0.188], [9.323, 10.215, 1.821], [10.289, 1.226, 0.707], [5.64, 9.688, 6.371], [4.289, 4.546, 9.604], [5.865, 2.112, 2.121], [8.361, 10.522, 7.673], [10.616, 9.569, 8.636], [10.655, 9.076, 3.82], [7.342, 7.668, 6.236], [0.019, 10.147, 0.081], [4.406, 9.42, 0.573], [8.415, 6.907, 0.82], [4.723, 7.415, 5.598], [7.289, 0.315, 5.933], [4.823, 0.742, 6.93], [5.495, 7.663, 8.078], [3.332, 10.927, 2.491], [10.889, 3.741, 11.284], [8.94, 4.346, 4.046], [10.433, 0.802, 7.711], [10.608, 3.065, 2.449], [7.101, 4.286, 9.194], [2.717, 11.288, 0.039], [6.112, 4.736, 2.716], [6.521, 8.252, 1.429], [2.767, 7.068, 4.399], [8.132, 3.403, 1.678], [0.285, 3.244, 6.243], [9.432, 0.029, 10.033], [5.961, 5.094, 5.034], [8.072, 3.028, 7.11], [9.287, 10.529, 5.463], [3.511, 2.636, 5.489], [1.063, 7.875, 10.548], [3.218, 4.981, 6.168], [0.752, 7.434, 8.267], [7.995, 7.4, 8.799], [3.967, 4.948, 3.655], [8.439, 5.452, 7.141], [7.723, 0.695, 3.127], [9.855, 3.937, 8.921], [4.28, 8.827, 3.749], [0.446, 0.038, 4.737], [6.383, 8.939, 10.204], [6.562, 2.483, 4.609], [6.719, 10.811, 0.623], [9.888, 7.716, 6.891], [2.935, 10.453, 5.123], [1.431, 2.107, 1.025], [3.198, 2.329, 10.349], [11.089, 6.02, 9.952]], "Si": [[11.185, 4.404, 9.825], [8.393, 4.137, 8.212], [6.277, 1.33, 3.533], [6.47, 7.576, 9.371], [5.741, 11.218, 5.913], [1.558, 10.853, 5.868], [11.173, 8.54, 7.499], [9.705, 10.906, 8.476], [10.776, 10.097, 5.045], [9.773, 8.829, 2.52], [9.386, 4.135, 2.528], [11.22, 2.596, 1.044], [3.958, 10.414, 3.868], [3.0, 3.57, 9.291], [5.799, 8.103, 6.552], [3.45, 1.564, 6.778], [8.455, 7.101, 7.27], [10.886, 0.229, 10.786], [0.556, 8.678, 0.525], [6.474, 3.576, 1.673], [3.073, 10.144, 1.103], [2.059, 1.384, 10.988], [2.728, 5.439, 4.636], [5.995, 9.379, 0.384], [5.823, 4.745, 10.125]], "Zr": [[8.29, 0.411, 1.333], [0.664, 2.04, 7.93], [7.548, 3.96, 5.388]]}}, "structure_relaxed_by_dft": {"cubic_cell_side_angstrom": 11.315, "positions_angstrom": {"B": [[8.335, 10.889, 6.338], [0.537, 7.085, 9.582], [7.714, 7.677, 1.691], [9.732, 6.667, 1.273], [3.345, 3.675, 6.418], [3.874, 7.793, 4.556], [0.705, 3.971, 5.266], [5.327, 4.94, 3.871]], "N": [[3.266, 2.98, 7.711], [1.235, 4.735, 4.35], [0.716, 1.098, 9.948], [5.273, 0.124, 4.248], [1.307, 3.878, 9.157], [10.625, 7.846, 1.374], [0.534, 9.48, 6.265], [2.0, 0.708, 6.995]], "O": [[6.006, 6.358, 10.296], [1.902, 9.04, 1.36], [8.387, 8.004, 2.869], [9.984, 5.477, 1.852], [5.983, 3.956, 0.204], [9.316, 10.209, 1.851], [10.285, 1.216, 0.702], [5.642, 9.685, 6.355], [4.287, 4.547, 9.599], [5.85, 2.129, 2.122], [8.367, 10.502, 7.661], [10.626, 9.565, 8.638], [10.663, 9.047, 3.82], [7.327, 7.651, 6.22], [0.007, 10.141, 0.098], [4.402, 9.411, 0.593], [8.415, 6.886, 0.81], [4.706, 7.422, 5.575], [7.294, 0.327, 5.935], [4.828, 0.751, 6.921], [5.485, 7.669, 8.064], [3.321, 10.947, 2.484], [10.885, 3.721, 11.281], [8.954, 4.339, 4.054], [10.431, 0.806, 7.706], [10.6, 3.039, 2.455], [7.097, 4.295, 9.199], [2.717, 11.269, 0.02], [6.145, 4.741, 2.749], [6.516, 8.23, 1.423], [2.737, 7.061, 4.392], [8.132, 3.411, 1.675], [0.261, 3.225, 6.219], [9.421, 0.022, 10.024], [5.968, 5.099, 5.073], [8.071, 3.029, 7.117], [9.283, 10.509, 5.446], [3.516, 2.63, 5.48], [1.064, 7.887, 10.535], [3.196, 4.984, 6.162], [0.737, 7.409, 8.26], [7.985, 7.424, 8.793], [3.989, 4.966, 3.661], [8.452, 5.461, 7.16], [7.729, 0.727, 3.128], [9.853, 3.933, 8.927], [4.24, 8.83, 3.728], [0.445, 0.037, 4.733], [6.368, 8.954, 10.199], [6.54, 2.488, 4.611], [6.718, 10.797, 0.659], [9.869, 7.743, 6.886], [2.941, 10.473, 5.127], [1.438, 2.089, 1.028], [3.187, 2.325, 10.33], [11.087, 6.016, 9.978]], "Si": [[11.182, 4.402, 9.831], [8.392, 4.143, 8.22], [6.268, 1.337, 3.528], [6.457, 7.593, 9.362], [5.747, 11.216, 5.903], [1.558, 10.85, 5.87], [11.174, 8.534, 7.494], [9.705, 10.896, 8.468], [10.774, 10.08, 5.036], [9.766, 8.809, 2.526], [9.391, 4.125, 2.529], [11.22, 2.579, 1.048], [3.948, 10.422, 3.86], [2.994, 3.574, 9.281], [5.786, 8.098, 6.531], [3.448, 1.562, 6.772], [8.442, 7.111, 7.265], [10.877, 0.218, 10.778], [0.556, 8.671, 0.531], [6.474, 3.589, 1.683], [3.067, 10.142, 1.106], [2.056, 1.372, 10.974], [2.721, 5.429, 4.618], [5.988, 9.37, 0.396], [5.817, 4.761, 10.127]], "Zr": [[8.297, 0.413, 1.337], [0.667, 2.054, 7.919], [7.55, 3.948, 5.389]]}}, "notes_on_the_results": {"known_limit": "Over the 6 cells of amorphous Si₇₀B₁₉Zr₁₁ oxynitride with 12% N, 4 of the 40 B atoms have only two neighbours. The learned potential's fast quench often leaves such atoms, so boron's coordination here, and the properties that depend on it, needn't be a real glass's."}, "run_times": ["melt and quench on the learned potential PET-MAD-S 1.6 (with VASP's single points, to correct its pressure), 6 runs (98 to 101 atoms): 3,990 to 5,802 s each on 4 vCPUs (Intel Xeon).", "r²SCAN+rVV10 relaxation in VASP, 6 runs (98 to 101 atoms): 298 to 869 s each on 16 vCPUs (AMD EPYC, Intel Xeon).", "r²SCAN response to a field in VASP, 4 runs (98 atoms): 903 to 2,129 s each on 16 vCPUs (AMD EPYC, Intel Xeon).", "r²SCAN response to a field in VASP (again, by damped steps, as the Born charges had missed their sum rule), 3 runs (98 atoms): 2,029 to 3,596 s each on 16 vCPUs (AMD EPYC).", "r²SCAN+rVV10 force constants in VASP, 4 runs (98 atoms): 436 to 615 s each on 16 vCPUs (AMD EPYC, Intel Xeon).", "r²SCAN+rVV10 elastic constants in VASP, 6 runs (98 to 101 atoms): 774 to 1,184 s each on 16 vCPUs (AMD EPYC, Intel Xeon).", "HSE06 levels in VASP, 4 runs (98 atoms): 137 to 241 s each on 16 vCPUs (AMD EPYC, Intel Xeon).", "r²SCAN optical spectrum in VASP, 4 runs (98 atoms): 457 to 730 s each on 16 vCPUs (AMD EPYC, Intel Xeon)."]}